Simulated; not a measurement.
{"series": "The size of Mo on a site in metals", "what_changes": "the host", "about": "These values are gathered from the members' own records, and the series may have further members that aren't given here. A pair of members is compared in the methods that have both. The methods disagree on it if two put it in opposite orders, each by more than any stated margin, and it's otherwise too close to tell if one is within that margin. Signs are counted likewise. A percentage is null where the mean size is within the margin. Agreement between methods doesn't show that they're right.", "quantities": [{"quantity": "the relaxation volume, in Å³", "methods_and_checks": ["Plane-wave PAW DFT, from supercells' stresses, with each method on its own lattice. On about 4×4×4 k-points the main method (PBEsol, or RPBE in Fe, Co and Ni) missed 63 measured volumes of solutes and vacancies in elemental metals by just over 25% of their mean size on average, with every clear sign right, which narrowly fails a mark that was set beforehand. It was worst in iron and for both vacancies that were checked, whose contractions came out about twice the measured ones. No compound was checked. The series' departures from straight lines depend on the k-mesh, and are unsure."], "members": [{"member": "bcc Nb", "PBEsol": -2.6, "r²SCAN": -2.8, "RPBE": -2.9}, {"member": "bcc Ta", "PBEsol": -2.7, "r²SCAN": -2.7, "RPBE": -3.0}, {"member": "bcc W", "PBEsol": -0.3, "r²SCAN": -0.3, "RPBE": -0.3}, {"member": "fcc Ag", "note": "In this host even 6×6×6 k-points leave a solute's relaxation volume somewhat uncertain."}, {"member": "fcc Al", "PBEsol": -5.1, "r²SCAN": -2.8, "RPBE": -5.3}, {"member": "fcc Au", "PBEsol": -0.7, "r²SCAN": 0.3, "RPBE": -0.8}, {"member": "fcc Co", "RPBE": 4.4, "PBEsol": 2.6}, {"member": "fcc Cu", "PBEsol": 5.4, "r²SCAN": 5.7, "RPBE": 5.0}, {"member": "fcc Ir", "PBEsol": 0.8, "r²SCAN": 1.0, "RPBE": 0.9}, {"member": "fcc Ni", "RPBE": 4.3, "PBEsol": 4.3}, {"member": "fcc Pt", "PBEsol": -0.3, "RPBE": -0.6}, {"member": "fcc Rh", "PBEsol": 1.5, "r²SCAN": 1.5, "RPBE": 1.3}, {"member": "hcp Co", "RPBE": 3.6, "PBEsol": 3.0}, {"member": "hcp Ru", "PBEsol": 1.8, "r²SCAN": 1.9, "RPBE": 1.9}, {"member": "hcp Ti", "PBEsol": -2.0, "r²SCAN": -2.2, "RPBE": -2.4}]}]}